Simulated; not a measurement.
{"formula": "Pd7Bi2", "space_group": "P4_2/mnm", "property": "relaxed structure and formation energy", "method": {"name": "r²SCAN", "program": "dft", "known_error": "On compounds other than oxides and halides in our tests, it missed measured formation enthalpies by 0.06 eV per atom and volumes by 1.6% on average. Its competing phases and elements may have used any of our builds. Put on one zero, their energies agreed within 0.13 meV per atom in nine of ten, but about one magnetic run in fifty ended in another state."}, "notes": ["A learned potential took the relaxation's first steps, and DFT finished it. No distortion of lower symmetry was looked for, except any that an order of spins or orbitals brings, so the crystal may be unstable against one.", "The values with spin–orbit coupling rest on a further run, with no atom moved. All the others leave it out. In our tests on four compounds of Pb, formation energies lay 0.12 eV per atom below measured enthalpies on average without the coupling, and 0.03 below with it.", "The hull is built from a list of measured and predicted phases of these elements, in the same method. Most of those were relaxed by a learned potential and then loosely by DFT, which in a few left the potential's cell as it was.", "In our tests the cohesive energies of 22 transition metals missed by 0.4 eV per atom on average, and a compound carries its elements' errors in proportion.", "Without spin–orbit coupling, which lowers free atoms of Tl, Pb, Bi and Po, the cohesive energy is too high.", "The states at the Fermi level are averaged over about 0.1 eV.", "A label such as Pd1 counts that element's sites, in the structure's order.", "The formation energy is relative to fcc Pd (ferromagnetic in r²SCAN, unlike the real metal; the moments lower that metal by about 10 meV per Pd atom) and rhombohedral Bi.", "Our list of phases has no other structure of this formula, so none was compared."], "structure": {"cell": {"a": 8.527, "c": 4.205}, "sites": [["Pd", "2a", 0, 0, 0], ["Pd", "4f", 0.34, 0.34, 0], ["Pd", "8i", 0.0032, 0.337, 0], ["Bi", "4g", 0.3251, 0.6749, 0]], "relaxed_in": "r²SCAN", "before_relaxation": {"source": "a guess, made by putting other elements into another crystal's structure, and relaxing or resizing it with learned potentials", "space_group": "P4_2/mnm", "cell": {"a": 8.615, "c": 4.147}, "sites": [["Pd", "2a", 0, 0, 0], ["Pd", "4f", 0.3381, 0.3381, 0], ["Pd", "8i", 0.0015, 0.3371, 0], ["Bi", "4g", 0.3273, 0.6727, 0]]}}, "values": {"formation_energy_eV_per_atom": -0.222, "energy_above_hull_meV_per_atom": 3, "cohesive_energy_eV_per_atom": 3.92, "band_gap_eV": 0.0, "states_at_fermi_level_per_eV_per_atom": 0.5, "unenhanced_sommerfeld_coefficient_mJ_per_K2_per_mol_of_atoms": 1.18, "density_g_per_cm3": 12.63, "volume_Å3_per_atom": 16.98, "magnetic_order": "none", "formation_energy_with_spin_orbit_eV_per_atom": -0.168, "band_gap_with_spin_orbit_eV": 0.0, "states_at_fermi_level_with_spin_orbit_per_eV_per_atom": 0.52, "dimensions_of_bonding": 3, "is_polar": false, "nearest_neighbours_Å": {"Pd–Pd": 2.78, "Pd–Bi": 2.8}, "neighbours": {"Pd1": "8 Pd (4 at 2.85 and 4 at 2.87 Å) and 4 Bi at 2.98 Å [cuboctahedron]", "Pd2": "8 Pd (2 at 2.85, 2 at 2.87 and 4 at 2.94 Å) and 4 Bi (2 at 2.86 and 2 at 2.90 Å) [cuboctahedron]", "Pd3": "9 Pd at 2.78 to 2.94 Å and 3 Bi (1 at 2.80 and 2 at 2.91 Å) [cuboctahedron]", "Bi": "12 Pd at 2.80 to 2.98 Å [cuboctahedron]"}, "lowest_mixture_of_other_formulas": [{"formula": "Pd3Bi", "space_group": "Pmma", "share_of_atoms": 0.667, "formation_energy_eV_per_atom": -0.239, "structure_is_from": "the Materials Project"}, {"formula": "Pd5Bi", "space_group": "C2/m", "share_of_atoms": 0.333, "formation_energy_eV_per_atom": -0.195, "structure_is_from": "Alexandria"}], "energy_above_that_mixture_meV_per_atom": 3}, "notes_on_the_results": {"notes": ["The relaxed crystal is itself among the listed phases, one built by analogy with a form of LiPd₆Bi₂.", "No lower state came from starting with parallel spins."]}, "run_times": {"relaxation_and_ground_state": ["The learned potential PET-MAD, first guess at the structure, which DFT may not use (18 atoms): 13 s on 4 vCPUs (AMD EPYC).", "r²SCAN single point, 4 runs (18 atoms): from 23 s (108 k-points, light settings) to 50 s (108 k-points, spin-polarised, light settings) on 4 vCPUs (Intel Xeon), summing to 2.4 min.", "r²SCAN single point (18 atoms, 300 k-points): 20 s on 16 vCPUs (Intel Xeon).", "r²SCAN relaxation, 2 runs (18 atoms): 14 s (300 k-points, 4 steps) and 19 s (126 k-points, 5 steps) on 16 vCPUs.", "r²SCAN single point with band energies (18 atoms, 160 k-points, bands at 103 k-points): 33 s on 16 vCPUs (Intel Xeon).", "r²SCAN single point with density of states (18 atoms, 64 k-points, 512-point k-mesh for the density of states): 22 s on 16 vCPUs (Intel Xeon).", "r²SCAN+SOC single point with density of states (18 atoms, 64 k-points, 512-point k-mesh for the density of states): 79 s on 16 vCPUs (Intel Xeon).", "Together these used 60 vCPU-minutes."]}}